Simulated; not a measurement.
{"film": "amorphous In–Zn oxide (In:Zn = 1:2)", "defect": "one H in an oxygen vacancy", "series": "Single H atoms in oxygen vacancies in amorphous In–Zn oxide (In:Zn = 1:2), from site to site", "method": "Plane-wave PAW DFT in our DFT code, at the one k-point (¼, ¼, ¼) and at the film's own fixed lattice. r²SCAN found the structures, with the middle of a smooth cutoff at 330 eV in the searches and then at 540 eV. HSE06, DD-PBE0 and HISS are single points at those structures, at 510 eV. DD-PBE0 has 1/ε∞ = 0.249 of exact exchange, by the film's calculated ε∞, and HISS is a double range-separated hybrid. An even number of electrons was relaxed without spin, and then tested for a lower magnetic state in r²SCAN, but in the hybrids only at saddles with a narrow gap. \"HSE06, relaxed\" is no single point, but has each structure converged again in HSE06. At each charge DFT relaxed starting structures about the site, and for a full shell that stayed there a learned potential proposed more. The lowest form at the site was taken, which needn't be the lowest in the cell. Where hops were searched, it then settled, step by step, into any lower minimum that it reaches with its electrons kept, either over less than 0.2 eV or, if that minimum is no hop away, by a way no higher than its lowest hop. Values are for the settled form unless they say otherwise. Only forms with the H on metal were searched, and a hydroxyl beside trapped electrons may lie lower. Further electrons count as the defect's if a metal within 4.2 Å of the H has a good share of them, so their trap may be a new bond beside it. Some starts at −1 moved metals or an O by 1 to 3 Å to make room for one, and how fast such a form arises is unknown. The learned potential followed up only the first round of those starts, and only where that gave a new or lower form. A formation energy has the Fermi level at the conduction edge, counts O from ½O₂ and H from ½H₂ at rest, and has Kumagai and Oba's correction for a charge's images. A level (q/q′) is the Fermi level at which those charges tie. Levels are counted from the same method's conduction edge in the perfect cell, with its atoms at rest, so a negative one is in the gap and a positive one in the band. That edge is at Γ, from a 2×2×2 mesh. Electrons that spread over more than a quarter of the atoms are the band's, and give no value. Atoms' shares and charges, lengths and harmonic wavenumbers are r²SCAN's. A free energy adds the ideal gas and three modes for each atom that comes or goes, and no other change in the film's vibrations or edges. To see whether the glass itself had relaxed, each full shell's form was undone, with any missing O put back in the best of up to 25 holes. A form one hop away wasn't, and may include such a gain. It's the end of one of the lowest few hops, and others may end lower. In, Ga and Zn count as bonded to O within 2.65, 2.35 and 2.5 Å, and to H within 2.45, 2.2 and 2.25. A bond to O is broken or made if it passes that by 0.15 Å on both sides. Coordinates are in Å from the O, the vacant site, the H or the middle of two H.", "film's_making": "The film is modelled by 7 cubic, periodic and stoichiometric cells of 156 atoms, with no surface and no hydrogen of their own. A learned potential cooled each from a melt, at 10 K/ps from 1,900 to 700 K, at no pressure. 1 more of this film's cells was dropped for beginning to crystallise. r²SCAN relaxed the cells to zero pressure, though a cube keeps a shear stress of about 1 GPa, and aged them: it put a vacancy (neutral, and +2) or a proton at each O, or a hydride beside each metal atom, relaxed, undid that and relaxed again, and kept any form that was over 0.04 eV lower with no O–O or metal–metal bond. A wider search can still find lower ones. A sputtered or ALD film isn't made so, and its structure may differ.", "known_errors": "At 34 sites r²SCAN's search was repeated with twice the effort and another seed. Of their 60 forms, 49 kept their energy within 0.05 eV. Seven came out lower, by up to 0.4 eV (about 30% of r²SCAN's gap), and four higher, by up to 0.75. Forms in five compositions were relaxed again in cells eight times as large, in r²SCAN at the lower cutoff and with no new search. Some bare vacancies then gave their electrons to the band, and fell by 0.4 to 1.5 eV (30% of r²SCAN's gap or more), so the small cell can hold forms that a film wouldn't. They were all three neutral ones whose filled level lay within 0.3 eV of the conduction edge, three of 13 from there to 0.7, and seven of nine at +1 within 0.6, but none of 13 deeper forms. With electrons kept at the defect, 39 levels moved by 0.05 eV (root mean square; 4% of that gap), and 81 formation energies by 0.06, but 20 others, in which more than five atoms move over 0.5 Å, by 0.18 (15%). At the same structures, 16 r²SCAN levels differed in VASP by 0.04 eV, and 40 formation energies by 0.07 (root mean squares; 3 and 5% of the gap). From each method's conduction edge, 29 levels lay on average 0.57 eV higher in r²SCAN than in the RPA with G₀W₀'s edge, and 0.40 higher in HSE06 (19 and 14% of G₀W₀'s gap). DD-PBE0's and HISS's differed from the RPA's by 2 and 5% of it (root mean squares), though their gaps are 17% wider. Those tests were made before starts that rearrange the film were added at −1. With about twice the starts, that form's energy then stayed within 0.05 eV at 11 of 16 sites, fell at two, by up to 0.7 eV (about half of r²SCAN's gap), and rose at three, by up to 0.5. In cells eight times as large, 20 forms with two electrons trapped beside one H were relaxed again too. Five of the nine whose filled level lay over r²SCAN's conduction edge or within 0.3 eV of it gave them to the band, but none of 11 deeper ones. With their electrons kept, their levels moved by 0.05 eV (root mean square; 3% of r²SCAN's gap). ", "lab_check": "We found no measured thermodynamic level or formation energy of this defect in an amorphous film, so those and their trends with composition are unchecked. In crystalline ZnO, r²SCAN makes H on an O site a shallow donor, as is observed. Five of hydrogen's harmonic wavenumbers in crystalline ZnO and In₂O₃ were 5.3% from measured ones in r²SCAN (root mean square, with the stretches' anharmonicity taken out), which just misses our bar of 5%. This defect's two were 8% low and 5% high. HSE06's gap of amorphous InGaZnO₄ is 21% under measured ones, and DD-PBE0's and HISS's are 8 to 9% over.", "cell": {"atoms": "In24 Zn48 O84", "side_Å": 12.61, "film's_density_g/cm³": 6.17}, "site": "cell 6, site 146 (In2Zn2), an O that was chosen at random, apart from its cell's others", "that_O_in_the_perfect_film": {"its_metals_(and_how_many_O_each_has)": "Zn at 1.95 Å (4 O), Zn at 2.03 Å (4 O), In at 2.12 Å (5 O), In at 2.51 Å (5 O)", "Bader_charge_e": -1.3, "electron's_potential_energy_over_the_mean_at_O_eV": 0.2, "atoms_within_3.5_Å_xyz": "O 0.00 0.00 0.00; Zn -1.29 0.30 -1.43; Zn 0.58 -1.70 0.95; In 1.23 1.64 -0.55; In -1.96 -0.08 1.57; O -2.64 0.96 -0.13; O -1.29 -2.03 1.78; O 1.76 -0.86 2.30; Zn 0.20 -2.24 -2.13; O -0.40 3.05 -0.64; O -1.59 -1.53 -2.24; O 0.33 -3.11 -0.39; O 1.56 2.53 1.33; O -0.87 0.87 3.10; O 3.25 0.86 0.09; O 1.80 1.37 -2.55; In 1.28 1.02 3.00"}, "cell's_gap_eV": {"r²SCAN": 1.11, "HSE06": 2.24, "DD-PBE0": 2.92, "HISS": 3.13, "HSE06, relaxed": 2.27}, "calculated_static_permittivity_in_the_correction": 14.1, "charges": [{"charge": "+1", "starting_structures": "26", "hydrogen_is": "H on metal", "hydrogen": [{"nearest_O_Å": 2.866, "its_metals": "Zn at 1.68 Å (3 O), In at 1.96 Å (4 O)", "Bader_charge_e": -0.46}], "from_the_chosen_site_Å": 0.57, "film's_change": {"furthest_move": "Zn by 0.52 Å", "move_over_0.5_Å": "1 Zn"}, "atoms_within_3.5_Å_xyz": "H 0.00 0.00 0.00; Zn -1.39 0.21 -0.92; In 1.09 1.62 -0.16; O -2.74 0.74 0.41; Zn 0.00 -2.39 -1.66; Zn 0.50 -2.32 1.69; O -1.77 -1.62 -1.68; O 1.63 1.24 -2.13; O -0.61 2.92 -0.14; O 3.02 0.72 0.55; O 1.31 2.35 1.80; In -2.39 -0.36 2.17; O 0.04 -3.26 0.08; O 1.51 -1.02 2.76; O -1.66 0.84 -2.74; O 1.95 -2.07 -1.91; O -1.48 -2.21 2.27", "H's_wavenumbers_cm⁻¹": [1348, 1049, 582], "formation_energy_eV": {"r²SCAN": 2.56, "HSE06": 2.58, "DD-PBE0": 2.88, "HISS": 3.15, "HSE06, relaxed": 2.6}, "of_which_the_images'_correction_in_r²SCAN_eV": 0.11, "a_lower_form_one_hop_away": {"hop": "from H on metal to a hydroxyl", "barrier_in_r²SCAN_eV": 1.45, "formation_energy_eV": {"r²SCAN": 2.21, "HSE06": 2.11, "DD-PBE0": 2.42, "HISS": 2.74, "HSE06, relaxed": 2.13}}, "to_add_for_a_free_energy_eV": {"for its O, against 0.2 bar of O₂": {"100 °C": -0.37}, "for its H, against 0.05 bar of H₂": {"100 °C": 0.3}, "note": "Those two gases can't be in equilibrium together. In H₂, water sets a far lower potential for O, which wasn't calculated."}}, {"charge": "0", "starting_structures": "5, of which 5 gave electrons to the conduction band", "no_form": "r²SCAN found none here, and the hybrids weren't tried."}, {"charge": "−1", "starting_structures": "80, of which 56 gave electrons to the conduction band, 2 trapped their charge elsewhere in the film and 4 went to another place or bonding", "hydrogen_is": "H on metal", "hydrogen": [{"nearest_O_Å": 2.541, "its_metals": "Zn at 1.76 Å (4 O), In at 1.91 Å (4 O)", "Bader_charge_e": -0.48}], "trapped_electrons": {"of_the_highest_filled_level": "In with 3 O has 19% (and gains 0.76 e), Zn with 3 O has 14% (and gains 0.35 e)", "closest_of_those_metals": "In–Zn at 2.56 Å, against 2.99 in the perfect film"}, "from_the_chosen_site_Å": 0.94, "film's_change": {"furthest_move": "O by 0.77 Å", "move_over_0.5_Å": "1 O and 1 In", "bonds_broken": "1 In–O", "bonds_made": "1 In–O"}, "atoms_within_3.5_Å_xyz": "H 0.00 0.00 0.00; Zn 0.75 -1.51 0.52; In -1.66 0.25 0.90; Zn -0.83 0.88 -2.21; O -1.28 -1.82 1.23; O 2.08 -0.50 1.61; In 1.50 1.70 -1.55; O -2.21 1.42 -0.86; O -0.58 1.25 2.47; O 0.56 -2.60 -1.10; In 1.59 1.42 2.21; O 1.77 2.69 0.37; O -1.25 -0.98 -2.92; Zn 0.54 -1.69 -2.83", "H's_wavenumbers_cm⁻¹": [1226, 1137, 590], "trapped_electrons'_Kohn–Sham_level_eV": {"r²SCAN": 0.24, "HSE06": -0.36, "DD-PBE0": -1.01, "HISS": -0.85, "HSE06, relaxed": -0.4}, "formation_energy_eV": {"r²SCAN": 4.94, "HSE06": 4.56, "DD-PBE0": 4.26, "HISS": 4.63, "HSE06, relaxed": 4.52}, "of_which_the_images'_correction_in_r²SCAN_eV": 0.08, "to_add_for_a_free_energy_eV": {"for its O, against 0.2 bar of O₂": {"100 °C": -0.37}, "for its H, against 0.05 bar of H₂": {"100 °C": 0.3}, "note": "Those two gases can't be in equilibrium together. In H₂, water sets a far lower potential for O, which wasn't calculated."}}], "level_(+1/−1)_from_the_conduction_edge_eV": {"r²SCAN": 1.19, "HSE06": 0.99, "DD-PBE0": 0.69, "HISS": 0.74, "HSE06, relaxed": 0.96}, "that_level_with_the_lower_forms_one_hop_away_eV": {"r²SCAN": 1.37, "HSE06": 1.22, "DD-PBE0": 0.92, "HISS": 0.95, "HSE06, relaxed": 1.19}, "stable_charge_at_the_conduction_edge,_before_any_hop": {"r²SCAN": "+1", "HSE06": "+1", "DD-PBE0": "+1", "HISS": "+1", "HSE06, relaxed": "+1"}, "those_methods_agree_on_it": true, "formation_energy_of_this_site's_vacancy_with_no_H,_before_any_settling_elsewhere,_by_charge_eV": {"+2": {"r²SCAN": 2.24, "HSE06": 2.53, "DD-PBE0": 3.15, "HISS": 3.66, "HSE06, relaxed": 2.57}, "0": {"r²SCAN": 3.26, "HSE06": 3.01, "DD-PBE0": 3.02, "HISS": 3.39, "HSE06, relaxed": 3.01}}, "energy_of_filling_it_from_H₂,_for_each_H,_with_electrons_at_the_conduction_edge_eV": {"from charge 0 to +1": {"r²SCAN": -0.71, "HSE06": -0.44, "DD-PBE0": -0.14, "HISS": -0.24, "HSE06, relaxed": -0.41}, "from charge +2 to +1": {"r²SCAN": 0.31, "HSE06": 0.04, "DD-PBE0": -0.27, "HISS": -0.52, "HSE06, relaxed": 0.02}}, "notes": ["At charge −1, in r²SCAN, the highest filled level lies over the conduction edge or within 0.3 eV of it, so in a larger cell the band may take its electrons."], "note_on_the_runs": "A run of rough relaxations has up to four, with the time of all and the steps of the longest.", "run_times": ["rough r²SCAN relaxations of a search, in our DFT code, 13 runs (156 atoms): 30 to 271 s each on 8 vCPUs (AMD EPYC).", "relaxations with a learned potential, and not DFT, 2 runs (156 atoms): 4 to 5 s each on one shared H100.", "rough r²SCAN relaxations of a search, in our DFT code, 32 runs (156 atoms): 70 to 2,128 s each on 4 vCPUs (AMD EPYC, Intel Xeon).", "r²SCAN relaxation and single point, in our DFT code, 2 runs (156 atoms): 125 to 270 s each on 8 vCPUs (AMD EPYC, Intel Xeon).", "single points in HSE06, DD-PBE0, HISS, with the search for lower states, in our DFT code (156 atoms): 1,054 s on 16 vCPUs (Intel Xeon).", "HSE06 relaxation and single point, in our DFT code (156 atoms): 477 s on 16 vCPUs (AMD EPYC).", "r²SCAN force constants by finite differences, in our DFT code, 3 runs (156 atoms): 153 to 203 s each on 8 vCPUs (AMD EPYC).", "single points in HSE06, DD-PBE0, HISS, with the search for lower states, in our DFT code (156 atoms): 40 s on one H100.", "HSE06 relaxation and single point, in our DFT code (156 atoms): 27 s on one H100.", "the molecule O₂ in each method, in our DFT code (2 atoms): 65 s on one H200.", "the molecule H₂ in each method, in our DFT code (2 atoms): 80 s on one H200.", "r²SCAN relaxation and single point, in our DFT code (156 atoms): 10 s on one H200.", "single points in HSE06, DD-PBE0, HISS, with the search for lower states, in our DFT code (156 atoms): 33 s on one H200.", "HSE06 relaxation and single point, in our DFT code (156 atoms): 28 s on one H200.", "single points in r²SCAN, HSE06, DD-PBE0, HISS, with the search for lower states, in our DFT code (156 atoms): 98 s on one H200.", "single points in HSE06, with the search for lower states, in our DFT code (156 atoms): 31 s on one H200."]}